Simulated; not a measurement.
{"formula": "ZnSnP2", "space_group": "I-42d", "property": "the optical frequencies, with the atoms that move in each", "method": {"name": "lattice dynamics at Γ, starting from the crystal as relaxed in revPBE+D3", "program": "our DFT code", "run_in": "revPBE+D3", "as_run": ["Our DFT code calculated the vibrations at Γ by perturbation theory in revPBE+D3, for the relaxed crystal."], "in_general": "The harmonic frequencies at the zone centre of the primitive cell are calculated in the ground state's own method and magnetic order, for a metal or an insulator. They leave out the longitudinal shift, anharmonicity and the rest of the zone, so they can't show that a crystal is stable. Against 15 or more crystals' measurements, r²SCAN's and HSE06's highest frequency was typically 2 or 3% off, more if soft. Our DFT code gives the force constants, or VASP the forces on displaced atoms, from which our own scripts take them. The scripts impose the crystal's symmetry and the acoustic sum rule, and find the modes."}, "notes": ["Our DFT code calculated the vibrations at Γ by perturbation theory in revPBE+D3, for the relaxed crystal."], "structure": {"cell": {"a": 5.598, "c": 11.234}, "sites": [["Zn", "4a", 0, 0, 0], ["Sn", "4b", 0, 0, 0.5], ["P", "8d", 0.226, 0.25, 0.125]], "relaxed_in": "revPBE+D3", "starting_structure": "a calculated one from the Materials Project"}, "values": {"lowest_optical_vibration_at_Γ_in_cm⁻¹": 74, "highest_vibration_at_Γ_without_the_longitudinal_shift_in_cm⁻¹": 365}, "notes_on_the_results": {"notes": ["Optical vibrations at Γ in cm⁻¹, each with the element that has the largest share of its kinetic energy: 74 (×2, 46% Sn), 95 (50% Zn), 99 (49% Sn), 110 (×2, 43% Zn), 182 (×2, 66% Zn), 208 (56% Zn), 311 (100% P), 312 (100% P), 326 (×2, 75% P), 327 (74% P), 338 (×2, 81% P), 341 (100% P), 343 (×2, 84% P), 363 (87% P), 365 (87% P). In a polar crystal these are the transverse frequencies.", "Each element's frequency in cm⁻¹, if one of its atoms moved in every primitive cell, all in step, with the other atoms held, as a root mean square over sites and directions: Zn 177, Sn 166 and P 312. The root mean square of all the frequencies at Γ, with the three acoustic ones as zero, is 252 cm⁻¹."]}, "run_times": {"this_calculation": ["Our DFT code, revPBE+D3 DFPT Γ-point phonons with their ground state (8 atoms, 147 k-points): 35 s on 16 vCPUs (AMD EPYC)."]}}